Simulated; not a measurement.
{"material": "amorphous Zr₁O₁.₇₁N₀.₁₉ on monolayer WSe₂", "family": "amorphous insulators on monolayer channels", "design": {"channel": "WSe2", "host": "Zr", "guest": null, "share": 0.4, "nitrogen": 0.1}, "what": "one periodic stack of amorphous Zr₁O₁.₇₁N₀.₁₉ and monolayer WSe₂, with two interfaces", "formula": "W12Zr41H8N8O74Se24", "method": "A stack is periodic, with one perfect trigonal prismatic sheet of 12 formula units between the two faces of a film of the insulator. The film was melted and quenched alone by the learned potential PET-MAD, with every mass set to 25 u, and four hydrogens on each face, which extra anions balance (two H₂O in an oxide). Restraints kept it within 21 Å, the anions apart, and each hydrogen on an anion near its face. That potential, with D3's dispersion, laid the sheet on the film and set the stack's height. Then r²SCAN+rVV10 relaxed its atoms for up to about eight steps at Γ, and r²SCAN at one other k-point lined up the sheet and the film's middle by the potentials at their atoms. The insulator's edges are medians over 6 cells of the glass alone, which PET-MAD quenched and r²SCAN relaxed. They are from PBE0 with 1/ε∞ of exact exchange, in one snapshot of PET-MAD's zero-point and 300 K vibrations. The sheet is cut from the 2H crystal, as r²SCAN+rVV10 relaxes that. Its edges are the free sheet's in HSE06, each moved as spin–orbit coupling moves r²SCAN's. The code is our DFT code, but for the crystal, the spin–orbit shifts and the glass's ε∞, which are VASP's.", "check_against_measurements": {"summary": "This method failed its check, against 20 barriers for holes by photoemission on MoS₂ and WS₂ of one or more layers. A change of insulator was 1.31 eV off (root mean square), where 0.5 was allowed and predicting no change gives 1.28. The values were 1.0 eV off, and the worst, one each of TiO₂ and ZnO, 2.5 eV. Three changes of channel on silica were 0.95 eV off, against 0.57. Six conduction edges by internal photoemission were from 0.4 eV too low to 1.4 eV too high. These figures are from before hydrogen was tethered to the anions in the melt. The channel's gap, which the barrier for electrons subtracts, is unchecked, as are the density, the permittivity and the bonds.", "properties": {}}, "caveats": ["The barriers rest on the dipoles of the film's faces, which the potential and the assumed amount of hydrogen set, and the standard errors leave that out. The potential feels no long-range field, and nothing keeps a film unpolarised. So a stack's barriers are for the film's middle, between faces whose own can differ by 2 eV. An insulator that is grown on a sheet may meet it quite differently, and its screening of the sheet's gap isn't included.", "A stack has a gap if r²SCAN gives it over 0.3 eV at its one k-point. The others are averaged in, and the mean is unsound if they are the majority.", "By our own rule, a cell is partly crystallised if its cations' strongest Bragg peak is over half a perfect crystal's. Glassy ones have 0.15 to 0.4 of it, and some lie between.", "The hybrid's gaps of these glasses can miss those of real films by about 2 eV either way. Silica's is 9.9 eV against a measured 8.9 (Afanas'ev and Stesmans, 2000).", "The quick quench leaves defects in some films, such as molecules of water, or silicon with under four anions."], "this_stack": {"electron_barrier_ev": 0.629, "hole_barrier_ev": 2.345, "r2scan_gap_at_one_k_point_ev": 2.265}, "mean_of_all_stacks": {"electron_barrier_ev": 0.784, "hole_barrier_ev": 2.19, "percent_with_a_gap": 100.0}, "partly_crystallised": false, "strongest_bragg_peak_of_the_cations": 0.246, "closest_pair_across_without_hydrogen": {"atoms": "Se–N", "angstrom": 3.18}, "hydrogens_on_no_anion": 0, "oxygens_with_two_or_more_hydrogens": 0, "quench_ps": 14.1, "structure_from_learned_potential": {"lattice_angstrom": [[11.424, 0.0, 0.0], [-5.712, 9.894, 0.0], [0.0, 0.0, 23.658]], "sites_fractional": [["W", 0.1643, 0.6664, 0.059], ["Se", 0.8309, 0.3333, 0.9875], ["Se", 0.8312, 0.3344, 0.1288], ["W", 0.3288, 0.9976, 0.0595], ["Se", 0.9988, 0.6674, 0.9883], ["Se", 0.9972, 0.6659, 0.129], ["W", 0.1647, 0.1664, 0.0592], ["Se", 0.8313, 0.8335, 0.9889], ["Se", 0.8312, 0.8332, 0.1292], ["W", 0.3312, 0.4998, 0.0591], ["Se", 0.9981, 0.1665, 0.9888], ["Se", 0.9982, 0.1687, 0.1287], ["W", 0.4974, 0.833, 0.0596], ["Se", 0.165, 0.5003, 0.9884], ["Se", 0.164, 0.4996, 0.1293], ["W", 0.497, 0.3329, 0.0583], ["Se", 0.1645, 0.9999, 0.9886], ["Se", 0.1638, 0.9998, 0.1299], ["W", 0.6643, 0.6679, 0.0592], ["Se", 0.3302, 0.3325, 0.9885], ["Se", 0.3319, 0.3331, 0.1293], ["W", 0.8316, 0.0003, 0.0593], ["Se", 0.4978, 0.6671, 0.9891], ["Se", 0.4974, 0.6665, 0.1298], ["W", 0.6664, 0.1669, 0.0585], ["Se", 0.3312, 0.8328, 0.9888], ["Se", 0.3303, 0.8323, 0.1299], ["W", 0.832, 0.5002, 0.058], ["Se", 0.4962, 0.1626, 0.9901], ["Se", 0.4988, 0.1664, 0.1275], ["W", 0.9983, 0.8334, 0.059], ["Se", 0.6643, 0.5021, 0.9888], ["Se", 0.6643, 0.4994, 0.1281], ["W", 0.9974, 0.3343, 0.0584], ["Se", 0.6648, 0.9985, 0.9889], ["Se", 0.6646, 0.0006, 0.1294], ["O", 0.4974, 0.9145, 0.6371], ["O", 0.3886, 0.5818, 0.3176], ["O", 0.5774, 0.2087, 0.7368], ["O", 0.3768, 0.2613, 0.5493], ["O", 0.5102, 0.1969, 0.4699], ["O", 0.2677, 0.6801, 0.4485], ["N", 0.4555, 0.1588, 0.254], ["Zr", 0.3862, 0.1521, 0.3338], ["O", 0.6436, 0.6474, 0.3397], ["Zr", 0.0543, 0.0477, 0.751], ["Zr", 0.1491, 0.7265, 0.4953], ["O", 0.1964, 0.3533, 0.4974], ["Zr", 0.4591, 0.4749, 0.3684], ["Zr", 0.9249, 0.7395, 0.6434], ["Zr", 0.3961, 0.4408, 0.5093], ["O", 0.7079, 0.4298, 0.792], ["O", 0.5442, 0.1103, 0.5714], ["Zr", 0.1646, 0.2351, 0.4192], ["Zr", 0.1906, 0.7829, 0.7396], ["O", 0.2026, 0.1431, 0.6868], ["N", 0.7339, 0.9311, 0.5709], ["O", 0.9582, 0.7552, 0.3588], ["Zr", 0.9923, 0.354, 0.4825], ["Zr", 0.2183, 0.5447, 0.6227], ["O", 0.6514, 0.3258, 0.6326], ["O", 0.6417, 0.0513, 0.8494], ["Zr", 0.6255, 0.721, 0.5989], ["O", 0.8043, 0.409, 0.339], ["O", 0.761, 0.6911, 0.8374], ["Zr", 0.4308, 0.4777, 0.6841], ["N", 0.2151, 0.8895, 0.4332], ["Zr", 0.3589, 0.1341, 0.7417], ["Zr", 0.4616, 0.7499, 0.4669], ["O", 0.0641, 0.6089, 0.7741], ["O", 0.9852, 0.7659, 0.4912], ["Zr", 0.3138, 0.054, 0.4949], ["O", 0.67, 0.0273, 0.7138], ["O", 0.62, 0.9406, 0.4704], ["Zr", 0.757, 0.7607, 0.7615], ["O", 0.8276, 0.7683, 0.576], ["O", 0.5334, 0.3548, 0.3473], ["O", 0.0461, 0.4176, 0.5678], ["O", 0.4607, 0.646, 0.5405], ["O", 0.8971, 0.5766, 0.5944], ["O", 0.4636, 0.8103, 0.3801], ["O", 0.0997, 0.3853, 0.4074], ["N", 0.8005, 0.2292, 0.4339], ["Zr", 0.5616, 0.7758, 0.3176], ["O", 0.5834, 0.559, 0.7545], ["O", 0.1181, 0.8081, 0.6584], ["O", 0.865, 0.9049, 0.4447], ["O", 0.1692, 0.9467, 0.7609], ["O", 0.8199, 0.2515, 0.7977], ["O", 0.8286, 0.6445, 0.7127], ["Zr", 0.9885, 0.4151, 0.7579], ["O", 0.9769, 0.1289, 0.3716], ["O", 0.0412, 0.3258, 0.2783], ["Zr", 0.2651, 0.3965, 0.8126], ["O", 0.8896, 0.9603, 0.8037], ["O", 0.3814, 0.8547, 0.7675], ["O", 0.3749, 0.3336, 0.4378], ["Zr", 0.5965, 0.1243, 0.6603], ["O", 0.1306, 0.0691, 0.4811], ["O", 0.2638, 0.3361, 0.3453], ["O", 0.6289, 0.8362, 0.7785], ["Zr", 0.2773, 0.7981, 0.3693], ["N", 0.5781, 0.3285, 0.8803], ["O", 0.4394, 0.6501, 0.6499], ["Zr", 0.7905, 0.5882, 0.3392], ["O", 0.6181, 0.4929, 0.5257], ["O", 0.192, 0.0819, 0.3722], ["Zr", 0.6766, 0.4399, 0.7086], ["O", 0.9896, 0.5389, 0.4787], ["Zr", 0.1734, 0.4609, 0.3295], ["O", 0.0902, 0.3832, 0.8206], ["Zr", 0.3067, 0.883, 0.6119], ["O", 0.2039, 0.6847, 0.5738], ["O", 0.0077, 0.0766, 0.602], ["O", 0.2282, 0.0104, 0.577], ["O", 0.4268, 0.4896, 0.8606], ["O", 0.7499, 0.1635, 0.2623], ["O", 0.7214, 0.9701, 0.3388], ["O", 0.3415, 0.8995, 0.5244], ["O", 0.7999, 0.5888, 0.2574], ["N", 0.7895, 0.1753, 0.6195], ["O", 0.4749, 0.5909, 0.4389], ["O", 0.516, 0.8623, 0.258], ["Zr", 0.7998, 0.0482, 0.419], ["O", 0.6808, 0.821, 0.6746], ["Zr", 0.8854, 0.39, 0.6181], ["Zr", 0.5783, 0.3013, 0.5517], ["O", 0.378, 0.0357, 0.6743], ["O", 0.3397, 0.9516, 0.3174], ["Zr", 0.8286, 0.572, 0.5067], ["O", 0.5575, 0.1361, 0.3574], ["O", 0.9408, 0.1403, 0.7255], ["O", 0.2877, 0.3937, 0.6158], ["O", 0.925, 0.8986, 0.6961], ["O", 0.3063, 0.4906, 0.7398], ["O", 0.8406, 0.4082, 0.7012], ["O", 0.16, 0.6284, 0.3306], ["Zr", 0.8273, 0.0247, 0.6518], ["O", 0.0654, 0.4426, 0.675], ["Zr", 0.6059, 0.5062, 0.8411], ["Zr", 0.676, 0.2949, 0.4096], ["Zr", 0.5563, 0.0529, 0.2789], ["O", 0.6124, 0.555, 0.6412], ["O", 0.4555, 0.3216, 0.7031], ["Zr", 0.0441, 0.9064, 0.4126], ["Zr", 0.2074, 0.1742, 0.6062], ["O", 0.2767, 0.7201, 0.6774], ["O", 0.926, 0.0066, 0.2463], ["Zr", 0.8994, 0.1332, 0.2909], ["Zr", 0.7132, 0.0877, 0.5374], ["Zr", 0.4915, 0.8133, 0.71], ["O", 0.7499, 0.5058, 0.4263], ["Zr", 0.7745, 0.0489, 0.787], ["O", 0.7746, 0.3579, 0.5304], ["O", 0.4204, 0.0824, 0.8197], ["Zr", 0.6329, 0.2324, 0.822], ["N", 0.9083, 0.1367, 0.5016], ["Zr", 0.9146, 0.9655, 0.5269], ["N", 0.2359, 0.2012, 0.7988], ["H", 0.8055, 0.3646, 0.3044], ["H", 0.767, 0.5595, 0.2197], ["H", 0.5126, 0.2533, 0.2375], ["H", 0.9777, 0.972, 0.2284], ["H", 0.4066, 0.9922, 0.8097], ["H", 0.2423, 0.1611, 0.8368], ["H", 0.4959, 0.2731, 0.905], ["H", 0.5629, 0.9659, 0.8583]]}, "structure_after_r2scan": {"lattice_angstrom": [[11.424, 0.0, 0.0], [-5.712, 9.894, 0.0], [0.0, 0.0, 23.658]], "sites_fractional": [["W", 0.2214, 0.6539, 0.0572], ["Se", 0.8888, 0.3209, 0.986], ["Se", 0.8884, 0.3207, 0.1278], ["W", 0.3879, 0.9865, 0.0577], ["Se", 0.0549, 0.6545, 0.9866], ["Se", 0.0546, 0.6534, 0.128], ["W", 0.2207, 0.1534, 0.0585], ["Se", 0.8881, 0.8206, 0.9871], ["Se", 0.8895, 0.8219, 0.1287], ["W", 0.3884, 0.4884, 0.0583], ["Se", 0.0553, 0.1539, 0.987], ["Se", 0.0548, 0.1553, 0.1283], ["W", 0.5548, 0.8207, 0.0577], ["Se", 0.2226, 0.4876, 0.9867], ["Se", 0.2208, 0.4875, 0.1284], ["W", 0.5542, 0.3195, 0.0576], ["Se", 0.2213, 0.9876, 0.9872], ["Se", 0.2214, 0.9863, 0.1286], ["W", 0.7221, 0.6554, 0.0585], ["Se", 0.3857, 0.3203, 0.9886], ["Se", 0.3882, 0.321, 0.1287], ["W", 0.8886, 0.9875, 0.0577], ["Se", 0.5556, 0.654, 0.9874], ["Se", 0.5551, 0.6552, 0.1291], ["W", 0.7228, 0.154, 0.0568], ["Se", 0.3886, 0.8209, 0.9867], ["Se", 0.3874, 0.8199, 0.1281], ["W", 0.8887, 0.4872, 0.0571], ["Se", 0.5546, 0.1528, 0.9871], ["Se", 0.5568, 0.1526, 0.1277], ["W", 0.0546, 0.8205, 0.0576], ["Se", 0.7212, 0.4886, 0.9877], ["Se", 0.7213, 0.486, 0.1276], ["W", 0.0552, 0.3212, 0.0572], ["Se", 0.722, 0.9864, 0.9867], ["Se", 0.7215, 0.9877, 0.128], ["O", 0.4864, 0.9188, 0.6375], ["O", 0.372, 0.5879, 0.3196], ["O", 0.5617, 0.2115, 0.7381], ["O", 0.3637, 0.264, 0.549], ["O", 0.4997, 0.1996, 0.4704], ["O", 0.2465, 0.681, 0.4476], ["N", 0.4341, 0.1641, 0.2503], ["Zr", 0.3684, 0.1624, 0.331], ["O", 0.6268, 0.6535, 0.3409], ["Zr", 0.041, 0.0514, 0.7511], ["Zr", 0.1327, 0.7303, 0.4955], ["O", 0.18, 0.3544, 0.4984], ["Zr", 0.4429, 0.4824, 0.3697], ["Zr", 0.912, 0.7438, 0.6429], ["Zr", 0.3803, 0.4447, 0.5105], ["O", 0.693, 0.433, 0.7927], ["O", 0.519, 0.11, 0.5738], ["Zr", 0.1515, 0.2407, 0.4199], ["Zr", 0.176, 0.786, 0.7388], ["O", 0.1892, 0.1484, 0.6859], ["N", 0.7167, 0.9317, 0.5726], ["O", 0.9418, 0.7628, 0.3608], ["Zr", 0.9746, 0.3577, 0.4826], ["Zr", 0.2037, 0.5491, 0.6226], ["O", 0.6364, 0.3281, 0.633], ["O", 0.6256, 0.0537, 0.8508], ["Zr", 0.6089, 0.7225, 0.6001], ["O", 0.7856, 0.4168, 0.3355], ["O", 0.7492, 0.6953, 0.8357], ["Zr", 0.414, 0.4781, 0.6847], ["N", 0.1988, 0.8937, 0.4342], ["Zr", 0.3443, 0.1377, 0.7421], ["Zr", 0.4402, 0.7555, 0.4688], ["O", 0.0488, 0.6121, 0.7729], ["O", 0.9676, 0.7693, 0.4913], ["Zr", 0.3032, 0.0578, 0.4946], ["O", 0.6559, 0.0314, 0.7154], ["O", 0.6024, 0.945, 0.4713], ["Zr", 0.7441, 0.7656, 0.7608], ["O", 0.8133, 0.7725, 0.5761], ["O", 0.5161, 0.3623, 0.3467], ["O", 0.0315, 0.422, 0.5681], ["O", 0.4442, 0.65, 0.5422], ["O", 0.8795, 0.5774, 0.5942], ["O", 0.4463, 0.8175, 0.382], ["O", 0.0849, 0.3884, 0.4085], ["N", 0.7929, 0.2403, 0.4273], ["Zr", 0.5441, 0.7824, 0.3188], ["O", 0.5685, 0.5628, 0.7543], ["O", 0.1052, 0.811, 0.657], ["O", 0.8475, 0.9095, 0.4466], ["O", 0.154, 0.9497, 0.7599], ["O", 0.8043, 0.254, 0.7985], ["O", 0.8146, 0.6479, 0.7119], ["Zr", 0.9729, 0.4177, 0.7581], ["O", 0.9622, 0.129, 0.3735], ["O", 0.0239, 0.3269, 0.2805], ["Zr", 0.2487, 0.3995, 0.8145], ["O", 0.8767, 0.9644, 0.8035], ["O", 0.366, 0.8571, 0.7676], ["O", 0.3616, 0.3391, 0.4389], ["Zr", 0.5804, 0.128, 0.6624], ["O", 0.1137, 0.0735, 0.4828], ["O", 0.2489, 0.3404, 0.3459], ["O", 0.6152, 0.8399, 0.7793], ["Zr", 0.2609, 0.8051, 0.3687], ["N", 0.5543, 0.3295, 0.8785], ["O", 0.4256, 0.6523, 0.6519], ["Zr", 0.7743, 0.597, 0.3397], ["O", 0.6039, 0.4964, 0.5261], ["O", 0.1805, 0.0882, 0.3748], ["Zr", 0.6625, 0.443, 0.7093], ["O", 0.9725, 0.5424, 0.4794], ["Zr", 0.1563, 0.4654, 0.3304], ["O", 0.0734, 0.386, 0.8212], ["Zr", 0.2975, 0.889, 0.6107], ["O", 0.1908, 0.6897, 0.5735], ["O", 0.9923, 0.0801, 0.6021], ["O", 0.2169, 0.0125, 0.5759], ["O", 0.4128, 0.4957, 0.8605], ["O", 0.7323, 0.1656, 0.2632], ["O", 0.7063, 0.972, 0.3409], ["O", 0.332, 0.8998, 0.5223], ["O", 0.7948, 0.6113, 0.2578], ["N", 0.7711, 0.1761, 0.6207], ["O", 0.4541, 0.5956, 0.4406], ["O", 0.4971, 0.8687, 0.2598], ["Zr", 0.7827, 0.054, 0.4198], ["O", 0.6673, 0.8242, 0.6757], ["Zr", 0.8708, 0.3922, 0.6183], ["Zr", 0.5656, 0.3052, 0.5518], ["O", 0.3622, 0.0363, 0.6757], ["O", 0.3235, 0.9614, 0.3182], ["Zr", 0.8138, 0.577, 0.5064], ["O", 0.5408, 0.1458, 0.3541], ["O", 0.9261, 0.1435, 0.7258], ["O", 0.2747, 0.3972, 0.6147], ["O", 0.9119, 0.9027, 0.6956], ["O", 0.2874, 0.4871, 0.7406], ["O", 0.8238, 0.4073, 0.7016], ["O", 0.1437, 0.6335, 0.3313], ["Zr", 0.8126, 0.0283, 0.6535], ["O", 0.0504, 0.4471, 0.6748], ["Zr", 0.591, 0.5115, 0.8405], ["Zr", 0.662, 0.2999, 0.407], ["Zr", 0.5365, 0.061, 0.2758], ["O", 0.5967, 0.5566, 0.6418], ["O", 0.4422, 0.3243, 0.7032], ["Zr", 0.0279, 0.9141, 0.414], ["Zr", 0.1931, 0.177, 0.605], ["O", 0.2642, 0.7243, 0.6769], ["O", 0.9027, 0.0067, 0.246], ["Zr", 0.8812, 0.1339, 0.2921], ["Zr", 0.6898, 0.0842, 0.5408], ["Zr", 0.4776, 0.8168, 0.7112], ["O", 0.7344, 0.5087, 0.4261], ["Zr", 0.7601, 0.0526, 0.789], ["O", 0.7596, 0.3534, 0.531], ["O", 0.4041, 0.0835, 0.8202], ["Zr", 0.6155, 0.2332, 0.8234], ["N", 0.8819, 0.1405, 0.5031], ["Zr", 0.8965, 0.9693, 0.5279], ["N", 0.2213, 0.2042, 0.7987], ["H", 0.7905, 0.3699, 0.3023], ["H", 0.799, 0.5598, 0.2265], ["H", 0.4855, 0.2554, 0.2303], ["H", 0.9155, 0.9338, 0.2335], ["H", 0.3906, 0.9931, 0.8106], ["H", 0.2312, 0.1654, 0.8365], ["H", 0.4737, 0.2726, 0.9038], ["H", 0.5489, 0.9688, 0.8623]]}, "definitions": "The barrier for holes is the channel's valence edge less the insulator's, and that for electrons is the insulator's conduction edge less the channel's. By our own rule, the glass's valence edge passes over one filled level for every 20 anions, which in oxides usually puts it 0.2 to 0.7 eV under the highest, and with nitrogen can put it further. Its conduction edge passes over up to as many empty levels that are spread over fewer than ten atoms.", "run_times": ["r²SCAN and HSE06 on the channel in our DFT code, 2 runs (3 to 12 atoms): 24 to 45 s each on 16 vCPUs (AMD EPYC, Intel Xeon).", "melt, quench and vibrations of the glass with PET-MAD, 6 runs (99 atoms): 1,173 to 2,043 s each on 4 vCPUs (AMD EPYC, Intel Xeon).", "r²SCAN relaxation of the glass in our DFT code, 6 runs (99 atoms): 108 to 392 s each on 16 vCPUs (AMD EPYC).", "levels of the glass in our DFT code, once with HSE06 and twice with dielectric-dependent PBE0, 6 runs (99 atoms): 217 to 528 s each on 16 vCPUs (AMD EPYC, Intel Xeon).", "melt and quench of the film with PET-MAD, 16 runs (131 atoms): 1,052 to 2,752 s each on 4 vCPUs (AMD EPYC, Intel Xeon).", "relaxation of the sheet on the film with PET-MAD and D3, 16 runs (167 atoms): 321 to 885 s each on 4 vCPUs (AMD EPYC, Intel Xeon).", "r²SCAN+rVV10 relaxation of the stack in our DFT code, 16 runs (167 atoms): 103 to 234 s each on 16 vCPUs (AMD EPYC, Intel Xeon)."]}